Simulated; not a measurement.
{"formula": "CsK2CoO2", "space_group": "I4/mmm", "property": "refractive index and optical absorption", "method": {"name": "r²SCAN by independent particles, moved to HSE06's gap, without excitons, local fields, phonons or spin–orbit coupling", "program": "dft", "known_error": "We have no test on magnets, and in our tests on 54 other crystals with direct gaps over 1.2 eV, it missed the refractive index measured below the gap by 3% on average."}, "notes": ["The onsets share the error of HSE06's gap. In our tests on 44 magnetic insulators of 3d metals, HSE06 missed the measured gap, mostly an edge of absorption, by 0.7 eV on average, and was usually too wide.", "The remaining notes are on the crystal's structure and ground state.", "r²SCAN can choose the wrong magnetic order, or give one to a crystal that really has none."], "caution": "Some of these results are doubtful; see the notes after them.", "values": {"refractive_index_at_long_wavelengths": 1.92, "electronic_permittivity": 3.68, "refractive_index_at_589_nm": 2.04, "refractive_index_at_589_nm_by_polarisation": {"across c": 2.12, "along c": 1.87}, "birefringence_at_long_wavelengths": 0.14, "birefringence_at_589_nm": 0.249, "abbe_number": null, "onset_of_direct_absorption_at_1_per_μm_eV": 2.67, "onset_above_band_gap_eV": 0.0, "onset_of_direct_absorption_at_10_per_μm_eV": 3.84, "direct_absorption_at_589_nm_per_μm": 0, "efficiency_of_an_ideal_solar_cell_0.5_μm_thick_by_direct_absorption_percent": 9.4}, "structure": {"cell": {"a": 5.261, "c": 9.741}, "sites": [["Cs", "2a", 0, 0, 0], ["K", "4d", 0, 0.5, 0.25], ["Co", "2b", 0, 0, 0.5], ["O", "4e", 0, 0, 0.3212]], "relaxed_in": "r²SCAN", "starting_structure": "a calculated one from the Materials Project"}, "ground_state": {"method": "r²SCAN", "program": "dft", "energy_above_hull_meV_per_atom": 0, "magnetic_order": "antiferromagnetic"}, "notes_on_the_results": {"notes": ["Every transition is moved up by 1.38 eV, which makes the least direct gap 2.67 eV, as in HSE06. That is also its band gap.", "The transition across r²SCAN's least direct gap is weak: its Kane energy 2|p|²/m is 0.22 eV, as a mean over polarisations (0.32 across c and 0.00 along c). Several states lie at each end, and the Kane energy is summed over those at one end. The first transition at that point whose mean Kane energy is 1 eV or more lies 1.17 eV higher.", "Some polarisation reaches 1 per μm at 2.67 eV, and at 3.34 eV all of them do, a spread of 0.68 eV. By axis, it is first reached at 2.67 eV across c and 3.34 eV along c.", "Up to 10 eV, the mean ε₂, smoothed, has 5 peaks, of which the lowest in energy and the most prominent are 1.3 at 2.9 eV, 3.4 at 4.4 eV, 6.3 at 6.4 eV and 3.6 at 8.3 eV.", "The mean index rises by 0.1868 from 656 to 486 nm, for an Abbe number of 5.6, which doesn't count, since the crystal absorbs at or near those wavelengths.", "The mean indices, the absorption, its onsets and the efficiency are from n and k averaged over the three principal polarisations, whose permittivities are the eigenvalues of the complex tensor. The electronic permittivity is the mean of those eigenvalues in the static limit, and so needn't be the mean index squared.", "Sunlight (AM1.5G) offers 4.4 mA/cm² above the band gap of 2.66 eV, of which a film 500 nm thick on a mirror, with no reflection at its front, absorbs 4.3. With only the radiative loss of a perfect absorber with that gap, a film's efficiency would be 9.4%. That is as uncertain as the absorption near the edge.", "The shift exceeds the gap that it corrects, so the strength of the absorption near the edge is uncertain. Where that absorption is strong, the index is uncertain too, even at long wavelengths. In a magnet one shift for all transitions is crude, and those within an ion's own shell, which colour many such crystals, are missing.", "The remaining notes are on the crystal's structure and ground state.", "In rougher runs, whose k-points may differ, another magnetic order has nearly the lowest one's energy, and a gap in r²SCAN that is about 0.3 eV narrower.", "Without a U, the gap in r²SCAN of a compound with moments on an open d shell can be several times too narrow."]}, "run_times": {"this_property": ["HSE06 single point (12 atoms, 32 k-points, spin-polarised): 23 s on 16 vCPUs (AMD EPYC).", "r²SCAN single point with independent-particle optics, 2 runs (12 atoms, 144 k-points, spin-polarised): 71 s (1 k-point for the optics, 28 empty bands) and 22 min (61 empty bands) on 4 vCPUs (AMD EPYC).", "Together these used 1.7 vCPU-hours."]}}